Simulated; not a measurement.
{"formula": "YAu4Si2", "space_group": "Cmmm", "property": "Mössbauer parameters", "of": {"nucleus": "197Au"}, "method": {"name": "r²SCAN", "program": "dft", "known_error": "Those of linear gold(I) were 11 to 38% too small, and those of square-planar gold(III) up to 1.9 mm/s off, most of all where the measured one is near zero."}, "notes": ["Spin–orbit coupling is left out, which can move the gradients at and beside Au. In our tests it moved some heavy elements' by next to nothing, and Bi's in Bi₂Se₃ by over half."], "caution": "Some of these results are doubtful; see the notes after them.", "structure": {"cell": {"a": 4.319, "b": 13.705, "c": 4.311}, "sites": [["Y", "2a", 0, 0, 0], ["Au", "4i", 0, 0.3272, 0], ["Au", "4j", 0, 0.1714, 0.5], ["Si", "4j", 0, 0.4154, 0.5]], "relaxed_in": "r²SCAN", "starting_structure": "a calculated one, made by putting other elements into a structure from the Materials Project or the Crystallography Open Database and relaxing it with the learned potential PET-OMat"}, "values": {"sites": {"Au1": {"isomer_shift_mm_per_s": null, "quadrupole_splitting_mm_per_s": 0.68, "Vzz_1e21_V_per_m2": 6.38, "asymmetry": 0.11, "Vzz_axis": "along a"}, "Au2": {"isomer_shift_mm_per_s": null, "quadrupole_splitting_mm_per_s": -0.67, "Vzz_1e21_V_per_m2": -6.06, "asymmetry": 0.49, "Vzz_axis": "along a"}}}, "ground_state": {"method": "r²SCAN", "program": "dft", "energy_above_hull_meV_per_atom": 0, "magnetic_order": "none"}, "notes_on_the_results": {"notes": ["The parameters are for atoms at rest. Velocities are for the γ ray of 77.3 keV. The splitting has the sign of eQVzz, for the ground level's tabulated quadrupole moment Q of +547 mb (Stone, IAEA, INDC(NDS)-0833, 2021). A site's number counts its element's sites in the structure's order.", "At Au1 the isomer shift comes out as +1.86 mm/s.", "At Au2 the isomer shift comes out as +1.84 mm/s.", "At Au2, a coarser mesh of k-points changes the quadrupole splitting by 0.04 mm/s.", "By Löwdin's projections in the DFT code, Au1's d orbitals hold 9.66 electrons, and dxy + dx²−y² − (dxz + dyz)/2 − dz² is −0.08, with z along the axis of Vzz; Au2's d orbitals hold 9.64 electrons, and dxy + dx²−y² − (dxz + dyz)/2 − dz² is +0.07, with z along the axis of Vzz. These counts move charge from anions to cations, so they compare only between sites with like neighbours, and to about 0.03 electron. A positive imbalance makes Vzz more positive, but uneven p orbitals, which aren't counted, often outweigh it.", "The isomer shift is against a source in Pt, from the density at the nucleus by a straight line that is fitted to the measured shifts of 12 sites. It misses those by nearly a fifth of their range, so the shift isn't given as a value."]}, "run_times": {"this_property": ["r²SCAN single point with electric field gradients (7 atoms, 3,200 k-points): 86 s on 4 vCPUs (Intel Xeon).", "r²SCAN single point with electric field gradients on a coarser k-mesh as a check (7 atoms, 1,536 k-points): 32 s on 4 vCPUs (Intel Xeon).", "r²SCAN single point (7 atoms, 672 k-points): 23 s on 4 vCPUs (AMD EPYC).", "Together these used 9.4 vCPU-minutes."]}}